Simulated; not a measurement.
{"formula": "SrPdSb", "space_group": "P-6m2", "property": "optical response and colour of a metal", "method": {"name": "r²SCAN+rVV10", "program": "dft", "known_error": "In our tests on 21 metals, its reflectance near 633 nm missed the measured one by 4 percentage points in the median, but by 19 to 28 in copper, TiN and AuAl₂, and in an earlier test by 38 in VN."}, "notes": ["The spectrum is that of independent particles, without local fields or spin–orbit coupling. The free electrons' damping isn't calculated, but taken as 0.1 eV. The transitions between bands are smeared by 0.1 eV, and their lifetimes, which would smooth peaks and dips, are left out.", "A reflectance is a flat surface's at normal incidence, and the colour is that of its mirror reflection in daylight. They and ε are means over polarisations. The film is free-standing and has that mean ε, and the sunlight is AM1.5G. The sphere is far smaller than the wavelength, and a value for a range is a mean over photon energy. The dip is the lowest clear local minimum from 390 to 750 nm, and its place is only rough.", "The lowest plasmon is taken as the first energy at which ε₁ rises through zero with an ε₂ under 2, or under 5 if that zero is sharp. The strongest peak of energy loss can lie far higher."], "structure": {"cell": {"a": 4.535, "c": 4.508}, "sites": [["Sr", "1a", 0, 0, 0], ["Pd", "1d", "1/3", "2/3", 0.5], ["Sb", "1f", "2/3", "1/3", 0.5]], "relaxed_in": "r²SCAN+rVV10", "starting_structure": "a calculated one, made by putting other elements into a structure from the Materials Project or the Crystallography Open Database and relaxing it with the learned potential PET-OMat"}, "values": {"unscreened_plasma_energy_of_free_electrons_eV": 4.72, "least_unscreened_plasma_energy_over_polarisations_eV": 3.03, "polarisation_of_plasmon_and_onset": "across c", "lowest_plasmon_eV": 1.65, "interband_onset_eV": 0.56, "width_of_clear_window_above_plasmon_eV": 0.0, "reflectance_percent": {"450 nm": 51, "550 nm": 40, "633 nm": 34, "650 nm": 32}, "permittivity_at_633_nm": {"ε1": 5.2, "ε2": 7.4}, "dip_in_reflectance": {"wavelength_nm": 740, "reflectance_percent": 17}, "interband_ε2": {"0.5 eV": 0.61, "0.75 eV": 11, "1 eV": 19, "1.25 eV": 2.4, "1.5 eV": 0.63, "2 eV": 7.5, "3 eV": 8.4, "5 eV": 5.6}, "colour_CIELAB": {"L*": 69, "a*": 2, "b*": -12, "C*": 12}, "sunlight_absorbed_by_an_opaque_piece_percent": 50, "daylight_through_a_10_nm_film_percent": 46, "width_of_hyperbolic_range_eV": 0.5, "absorption_of_a_small_sphere_in_water_um2_per_um3": {"400 to 700 nm": 22, "700 to 1350 nm": 12}, "mean_interband_ε2_from_800_to_2500_nm": 7.9}, "ground_state": {"method": "r²SCAN+rVV10", "program": "dft", "energy_above_hull_meV_per_atom": 0, "magnetic_order": "none"}, "notes_on_the_results": {"notes": ["The free electrons' plasma energy is 4.72 eV (5.4 across c and 3.0 along c). The plasmon is given for light polarised across c, where the crystal conducts best. With the transitions between bands, the lowest plasmon lies at 1.65 eV, where that polarisation's ε₁ rises through zero and ε₂, with the free electrons' part, is 2.2. With such a loss a zero counts only if its width is under a fifth of its energy, and this one's width is 0.11 eV, which depends on the assumed damping. By axis, the lowest plasmons are: 1.65 eV across c and 1.05 eV along c.", "Up to 8 eV, the mean ε₂ of the transitions between bands has local peaks of 24 at 0.9 eV, 11 at 2.8 eV and 7.0 at 4.4 eV. For light polarised across c, the ε₂ of the transitions between bands first reaches 1 at 0.56 eV. It is over 1 at the plasmon, so no clear window, in which it would stay under 1, opens there.", "At 633 nm, by axis, ε is 3.3 + 11i across c and 9.1 + 0.96i along c. Depending on the polarisation, it reflects 39% across c and 25% along c, a contrast of 13 points by the unrounded values.", "Between 0.5 and 5 eV, a small sphere of it in water absorbs with its most prominent peak at 1.57 eV, where its cross-section for each volume is 77 μm² per μm³ and ε is −3.7 + 1.4i for the polarisation that absorbs most. The sphere's plasmon needs ε₁ near −3.5 and a small ε₂.", "From 1.11 eV to 1.61 eV the crystal is hyperbolic: ε₁ is negative for one polarisation and positive for another, and in both larger in size than ε₂. The loss matters least at 1.44 eV, where ε is −9.4 + 2.2i across c and 4.6 + 0.49i along c. Its lower end is set by the positive ε₁, and just beyond it ε is 0.78 + 0.95i along c. Its upper end is set by the negative ε₁, and just beyond it ε is −1.4 + 1.7i across c."]}, "run_times": {"this_property": ["r²SCAN+rVV10 single point with independent-particle optics (3 atoms, 10×10×10 k-mesh, 33 empty bands, k·p interpolation between the k-points): 10 min on 4 vCPUs (AMD EPYC)."]}}